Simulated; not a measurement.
{"formula": "NiMnV4O12", "space_group": "C2", "property": "refractive index and optical absorption", "method": {"name": "r²SCAN+U by independent particles, moved to HSE06's gap, without excitons, local fields, phonons or spin–orbit coupling", "program": "dft", "known_error": "We have no test on magnets, and in our tests on 54 other crystals with direct gaps over 1.2 eV, it missed the refractive index measured below the gap by 3% on average."}, "notes": ["In a magnet one shift for all transitions is crude, and those within an ion's own shell, which colour many such crystals, are missing.", "The onsets share the error of HSE06's gap. In our tests on 44 magnetic insulators of 3d metals, HSE06 missed the measured gap, mostly an edge of absorption, by 0.7 eV on average, and was usually too wide.", "Coordinates of k are in the reciprocal axes of the conventional cell.", "The remaining notes are on the crystal's structure and ground state.", "In our tests on oxides, the gap in r²SCAN with a U missed measured ones by 0.5 eV on average, and was about as often too wide as too narrow.", "r²SCAN+U can choose the wrong magnetic order, or give one to a crystal that really has none."], "values": {"refractive_index_at_long_wavelengths": 2.16, "electronic_permittivity": 4.66, "refractive_index_at_589_nm": 2.29, "refractive_index_at_589_nm_by_polarisation": {"at 4° from c": 2.15, "along b": 2.35, "nearly perpendicular to the bc plane": 2.37}, "birefringence_at_long_wavelengths": 0.16, "birefringence_at_589_nm": 0.221, "abbe_number": null, "onset_of_direct_absorption_at_1_per_μm_eV": 2.75, "onset_above_band_gap_eV": 0.04, "onset_of_direct_absorption_at_10_per_μm_eV": 3.01, "direct_absorption_at_589_nm_per_μm": 0, "efficiency_of_an_ideal_solar_cell_0.5_μm_thick_by_direct_absorption_percent": 7.7}, "structure": {"cell": {"a": 10.02, "b": 8.99, "c": 5.796, "beta": 110.91}, "sites": [["Ni", "2a", 0, -0.001, 0], ["Mn", "2b", 0, 0.828, 0.5], ["V", "4c", 0.2011, 0.3229, 0.9902], ["V", "4c", 0.2045, 0.5039, 0.4973], ["O", "4c", 0.1155, 0.9921, 0.3778], ["O", "4c", 0.1188, 0.8334, 0.9024], ["O", "4c", 0.1359, 0.4074, 0.696], ["O", "4c", 0.143, 0.423, 0.2], ["O", "4c", 0.1433, 0.1503, 0.9696], ["O", "4c", 0.1523, 0.6783, 0.4775]], "relaxed_in": "r²SCAN+U (U = 2.4 eV on Ni, 1.7 eV on Mn and 1 eV on V)", "starting_structure": "a calculated one from the Materials Project"}, "ground_state": {"method": "r²SCAN+U", "program": "dft", "energy_above_hull_meV_per_atom": 1, "magnetic_order": "ferromagnetic"}, "notes_on_the_results": {"notes": ["Every transition is moved up by 0.91 eV, which makes the least direct gap 2.75 eV, as in HSE06. The band gap in HSE06 is 2.72 eV, and without phonons nothing is absorbed between the two.", "The transition across r²SCAN+U's least direct gap, at a point near k = (0.69, 0.02, −0.34), is weak: its Kane energy 2|p|²/m is 0.10 eV, as a mean over polarisations. The first transition at that point whose mean Kane energy is 1 eV or more lies 2.09 eV higher.", "Some polarisation reaches 1 per μm at 2.75 eV, and at 2.83 eV all of them do, a spread of 0.08 eV. The first polarisation lies at 32° from a and the last at 4° from c, 83° apart.", "Up to 10 eV, the mean ε₂, smoothed by 0.1 eV, has peaks of 2.2 at 3.2 eV, 6.0 at 5.0 eV and 4.9 at 8.5 eV.", "The mean index rises by 0.1541 from 656 to 486 nm, for an Abbe number of 8.4, which doesn't count, since the crystal absorbs at or near those wavelengths.", "Sunlight (AM1.5G) offers 3.8 mA/cm² above the band gap of 2.72 eV, of which a film 500 nm thick on a mirror, with no reflection at its front, absorbs 3.4. With only the radiative loss of a perfect absorber with that gap, a film's efficiency would be 7.7%."]}, "run_times": {"this_property": ["HSE06 single point with band energies (18 atoms, 36 k-points, bands at 8 k-points, spin-polarised): 88 s on 16 vCPUs (AMD EPYC).", "r²SCAN+U single point with independent-particle optics (18 atoms, 224 k-points, 112-point k-mesh for the optics, 166 bands, k·p interpolation between the k-points, spin-polarised): 98 s on 16 vCPUs (AMD EPYC).", "r²SCAN+U single point with independent-particle optics (18 atoms, 224 k-points, 1 k-point for the optics, 56 empty bands, spin-polarised): 90 s on 16 vCPUs (AMD EPYC).", "Together these used 74 vCPU-minutes."]}}